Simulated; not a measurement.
{"formula": "RbLaW2O8", "space_group": "C2/m", "property": "point defect", "of": {"defect": "La on Rb's site"}, "method": {"name": "r²SCAN supercell at one k-point, searched from several starting structures in PBEsol, corrected for its size, and set against HSE06's band edges", "program": "VASP 6.6.1, with our DFT code for the band edges and the permittivity, and pydefect 0.10.1 for the correction"}, "notes": ["Charges from +2 to −2 were calculated, in a supercell of 96 atoms whose images lie 10.9 Å apart. There, at one mean-value k-point, away from Γ, VASP relaxed 19 defect structures with PBEsol, and then, with r²SCAN, the best at each charge that the defect held. A relaxation stops, often at its first step in the second functional, once it is predicted to gain under 4 meV more in the first or 8 meV in the second, and that gain is counted. One that runs out of steps may have up to 50 meV left. The size correction (after Kumagai and Oba) uses a static permittivity of 12.3 to 14.2 by axis.", "Where La has a partly filled d or f shell, its levels are less sure, since r²SCAN misplaces such a shell.", "Only the nearest neighbours are listed, so longer bonds may be left out. In such a compound of W, HSE06's gap may be too wide as well as too narrow, and the levels' depths err with it. The edges' error also passes into the formation energies of charged states, and of those with a shallow or localised carrier.", "The remaining notes are on the crystal's structure and ground state.", "In a wide-gap oxide of Ti, V, Nb, Ta, Mo or W, the gap in r²SCAN is typically 0 to 15% below the measured edge of absorption, by our tests."], "caution": "Some of these results are doubtful; see the notes after them.", "structure": {"cell": {"a": 10.39, "b": 10.941, "c": 7.682, "beta": 126.03}, "sites": [["Rb", "4i", 0.1853, 0, 0.5322], ["La", "4g", 0, 0.1973, 0], ["W", "4h", 0, 0.3369, 0.5], ["W", "4i", 0.3024, 0, 0.0672], ["O", "4i", 0.0836, 0, 0.9084], ["O", "4i", 0.4859, 0, 0.6547], ["O", "8j", 0.0438, 0.2389, 0.3571], ["O", "8j", 0.1667, 0.3745, 0.0519], ["O", "8j", 0.2154, 0.3743, 0.7307]], "relaxed_in": "r²SCAN", "starting_structure": "a measured one from the Crystallography Open Database"}, "values": {"host_band_gap_eV": 5.2, "stable_charges": [2, 1, -1], "further_charges_may_be_stable": true, "transition_levels": [{"charges": "+2/+1", "above_valence_band_eV": null, "below_conduction_band_eV": null}, {"charges": "+1/-1", "above_valence_band_eV": null, "below_conduction_band_eV": null}], "formation_energy_with_fermi_level_at_valence_band_top_eV": {"+2": -6.33, "+1": null, "0": 1.97, "-1": null}, "formation_energy_with_fermi_level_in_mid_gap_eV": -1.13, "growth_for_these_energies": {"favours_the_defect": "most", "chemical_potentials_from_elements_at_0_K_eV": {"La": -4.73, "Rb": -1.77}, "in_equilibrium_with": ["elemental W", "solid La₂W₂O₉ (structure by analogy)", "solid La₂WO₆ from the Materials Project"]}, "opposite_growth": {"chemical_potentials_from_elements_at_0_K_eV": {"La": -8.64, "Rb": -2.86}, "in_equilibrium_with": ["O₂ gas at 1000 K and 1 bar", "solid Rb₂W₂O₇ from the Materials Project"], "adds_to_formation_energy_eV": 2.83}, "unpaired_electrons": {"+2": 0, "+1": 1, "-1": 1}}, "ground_state": {"method": "r²SCAN", "program": "our DFT code", "energy_above_hull_meV_per_atom": 0, "magnetic_order": "none"}, "notes_on_the_results": {"notes": ["Aligned by the mean electrostatic potential, HSE06's valence-band top lies 0.72 eV below r²SCAN's, and its conduction-band bottom 0.46 eV above r²SCAN's, whose gap is 4.01 eV with the supercell's settings. These values leave out spin–orbit coupling, which narrows the ground state's gap by 0.08 eV. Unless it is said below, a deep level stays put while those edges move, so its depth changes by that edge's shift.", "It isn't clear whether one of its orbitals shifts with a band edge from r²SCAN to HSE06, which leaves its acceptor level (between 4.28 and 4.70 eV above the valence-band top) and its level (+2/+1) unsettled.", "At a charge of +2, it has 8 O at 2.34 to 3.02 Å, where Rb had 8 O at 2.68 to 3.08 Å, and lies 0.4 Å off the site. At a charge of +1, with one unpaired electron and 57% of the atoms' spin on one W, it has 8 O at 2.31 to 2.90 Å, where Rb had 8 O at 2.68 to 3.08 Å, and lies 0.3 Å off the site. At a charge of −1, with one unpaired electron and 53% of the atoms' spin on one W, it has 7 O at 2.32 to 3.10 Å, where Rb had 8 O at 2.68 to 3.08 Å (of which 2 O are now 3.15 to 3.50 Å away), and lies 0.7 Å off the site.", "At a charge of +1 the defect can capture a hole from the valence-band top, which frees 3.98 eV. Its luminescence isn't settled, since its level (+2/+1) turns on whether one of its orbitals moves with a band edge, which is in doubt, so these numbers are only for information. The atoms then move, by 5.0 amu^½ Å in mass-weighted distance, and give 0.85 eV to phonons, so the emission peaks at 3.12 eV. Of that relaxation, 0.29 eV is the correction for the cell's size, mostly for the ions' polarisation beyond it. The motion and its forces are only those within the cell. By the forces that set off that motion, the phonons' mean energy is 67 meV, and so the Huang–Rhys factor is 13. That makes the band 0.56 eV wide at half its height in the cold, and 0.61 eV at 300 K. The two states' parabolas cross 2.9 eV up, which is the classical barrier to capture without light. Any error in HSE06's gap passes into these energies.", "These numbers aren't settled, and are only for information. With the Fermi level at the valence-band top, the formation energy came out at −2.35 eV at a charge of +1 and 6.21 eV at −1. Counted from the valence-band top, the runs put the level (+2/+1) at 3.98 eV and the level (+1/−1) at 4.28 eV.", "O₂ is taken as no richer than at 1000 K and 1 bar, and all else is at 0 K. With the Fermi level less than 3.16 eV above the valence-band top its energy is below zero, so it would form until it had pushed the Fermi level back.", "Another form of this crystal is 2 meV per atom lower, so this one may be unstable to a distortion that this supercell can't hold."], "on_the_method": {"known_error": "This sort of defect wasn't checked systematically, but donors' levels deeper than 0.1 eV were 0.4 eV from measured ones on average, and anion vacancies' 0.6 eV; formation energies were 0.5 eV off for Schottky and Frenkel pairs, nearly all in halides, and a like calculation of neutral oxygen vacancies was 0.8 eV off."}}, "run_times": {"this_property": ["Our DFT code, r²SCAN single point (24 atoms, 3×3×3 k-mesh): 12 s on 4 vCPUs (Intel Xeon 6975P-C).", "Our DFT code, HSE06 single point with band energies (24 atoms, 16 k-points, bands at 4 k-points): 57 s on 16 vCPUs (AMD EPYC).", "Our DFT code, r²SCAN single point with band energies (24 atoms, 60 k-points, bands at 4 k-points): 9 s on 16 vCPUs (Intel Xeon).", "Our DFT code, r²SCAN DFPT Γ-point phonons, permittivity and Born charges with their ground state (24 atoms, 3×3×3 k-mesh, further k-points of its own for the field's response): 6 s on one H100 GPU.", "pydefect, finite-size charge corrections, 18 runs: 2 to 4 s each on 4 vCPUs, summing to 44 s.", "Its runs, timed or not, include those on the perfect crystal, and any on an element, but not those behind its hull of competing phases."]}}